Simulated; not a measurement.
{"material": "amorphous Si₄₉H₂₄N₁₅C₁₂ at 2.322 g/cm³", "family": "covalent amorphous films", "design": {"base": "Si", "second": "N", "second_percent": 15, "third": "C", "third_percent": 12, "fourth": "H", "fourth_percent": 24, "packing": 96}, "nominal_atomic_percent": {"C": 12.0, "H": 24.0, "N": 15.0, "Si": 49.0}, "method": "One cell of this glass, which learned potentials quenched from the melt and DFT then relaxed. One cell's values scatter about the glass's. Springs hindered gas molecules from forming while it was hot, and where there is Si they also hinder any O from bonding to C or H. The density is an input. So fast a quench leaves far more dangling bonds than a real film has, and the composition may really crystallise or unmix. VASP then calculated the cells in r²SCAN+rVV10 at one k-point, without spin. A cell counts as relaxed if no force is over 0.15 eV/Å. A learned potential proposes how the ions follow a strain or a field, and directions in which it slides are pinned. That can leave one cell's modulus a fifth too high. The moduli are Voigt's averages, an upper bound. Neighbours are counted within 0.4 Å of the sum of their covalent radii but not across four-membered rings, and their means are over the atoms other than hydrogen. The mean bond length averages each kind of bond's median, and leaves out bonds to hydrogen. The formation energy is from the elements' crystals and molecules, whose runs had their own cutoff and k-meshes, with no correction. The electrons' responses are plain r²SCAN's. The spectrum is of independent electrons on a finer mesh, with the empty bands raised by HSE06's shift. The index is at 633 nm, from ε∞ in a finite field, with that spectrum's dispersion. A defect's absorption can pull a cell's index below √ε∞.", "check_against_measurements": {"summary": "Against measurements on deposited films, at their measured densities, this method's mean error, and its root-mean-square error in a change, were: Young's modulus 15% high and 31% (9 cases, and 4 with no value); index 31% high and 76% (10 cases, and 7 with no value); dielectric constant κ 4% low and 23% (13 cases, and 1 with no value). Over amorphous materials of all sorts, they were 1% high and 2% for 50 bond lengths, and 1% high and 13% for 53 coordination numbers. The index did no better than predicting no change. No formation energy or thermal conductivity was compared.", "properties": {"Young's modulus": {"bar": "missed, with an error in a change of 31%, against a bar of 22% and 143% for predicting no change", "least_change_taken_as_resolved": "37%"}, "dielectric constant κ": {"bar": "missed, with an error in a change of 23%, against a bar of 15% and 40% for predicting no change", "least_change_taken_as_resolved": "27%"}, "mean bond length": {"bar": "missed, with an error in a change of 2.7% among films, against a bar of 2% and 22% for predicting no change", "least_change_taken_as_resolved": "4%"}, "mean coordination number": {"bar": "missed, with an error in a change of 13% (15% among films), against a bar of 10% and 69% for predicting no change", "least_change_taken_as_resolved": "17%"}}, "failed": {"refractive index": "an error in a change of 76%, against a bar of 3.5% and 18% for predicting no change"}}, "atoms_in_the_cell": {"C": 14, "H": 28, "N": 18, "Si": 58}, "density_g_per_cm3": 2.322, "youngs_modulus_gpa": 145.028, "mean_coordination": 3.756, "mean_bond_length_angstrom": 1.995, "formation_energy_ev_per_atom": -0.149, "pressure_gpa": -2.521, "bulk_modulus_gpa": 82.09, "shear_modulus_gpa": 60.15, "electronic_dielectric_constant": 8.033, "hse06_gap_between_levels_at_gamma_ev": 0.95, "failures": [], "structure_from_the_learned_potential": {"cubic_cell_side_angstrom": 11.411, "positions_angstrom": {"C": [[2.75, 0.357, 2.579], [3.45, 5.103, 8.931], [6.235, 3.795, 10.132], [9.295, 11.207, 9.876], [4.242, 8.187, 9.854], [4.549, 2.252, 0.837], [4.983, 5.746, 0.047], [8.254, 2.468, 8.221], [8.143, 4.685, 6.508], [7.86, 8.075, 6.46], [7.33, 8.988, 9.244], [10.306, 9.316, 7.882], [1.845, 3.68, 10.98], [6.283, 0.65, 9.937]], "H": [[4.108, 6.614, 2.391], [0.757, 7.84, 1.619], [9.592, 7.942, 3.644], [1.156, 10.72, 7.464], [0.954, 3.062, 11.148], [3.315, 8.743, 3.529], [4.241, 4.546, 2.901], [6.472, 7.02, 1.884], [7.711, 8.576, 2.401], [0.499, 3.221, 1.747], [2.005, 5.196, 1.926], [0.638, 5.073, 8.96], [3.43, 2.767, 3.357], [6.051, 6.127, 6.125], [7.147, 10.754, 2.727], [7.478, 6.488, 10.812], [8.872, 10.831, 4.467], [8.268, 2.264, 10.935], [1.766, 5.323, 6.656], [0.593, 10.843, 9.548], [1.64, 8.974, 9.325], [1.428, 7.256, 4.477], [10.718, 2.025, 10.609], [11.293, 11.374, 0.226], [9.786, 4.796, 11.12], [6.75, 0.696, 1.169], [7.418, 10.207, 0.221], [2.053, 5.348, 4.403]], "N": [[6.244, 6.44, 8.602], [4.998, 0.659, 7.14], [2.053, 6.696, 11.154], [2.258, 0.811, 11.15], [8.878, 6.564, 8.749], [5.693, 7.896, 4.408], [7.82, 11.068, 7.368], [10.378, 0.753, 7.221], [5.163, 8.609, 7.094], [5.459, 3.575, 7.337], [5.42, 1.109, 3.463], [7.008, 1.899, 5.612], [2.512, 9.393, 0.476], [3.975, 2.186, 9.432], [6.329, 10.464, 5.213], [4.566, 10.719, 0.509], [3.364, 10.896, 9.017], [11.23, 8.756, 10.889]], "Si": [[7.31, 2.335, 9.805], [9.319, 4.655, 2.727], [6.537, 0.326, 6.348], [3.146, 2.3, 11.046], [8.366, 9.396, 7.673], [7.52, 10.601, 10.196], [4.004, 1.647, 2.577], [11.178, 10.687, 6.863], [3.342, 5.754, 7.166], [0.424, 10.349, 4.666], [9.365, 7.522, 5.442], [5.122, 4.348, 4.067], [7.081, 3.142, 6.855], [0.653, 2.427, 4.656], [10.433, 5.616, 0.791], [8.956, 0.728, 8.156], [3.023, 9.199, 8.841], [8.363, 7.626, 10.001], [9.355, 1.311, 1.963], [5.074, 7.119, 1.368], [2.089, 0.53, 4.251], [1.963, 0.417, 9.486], [4.786, 8.823, 3.23], [6.257, 6.254, 4.617], [8.499, 5.514, 4.784], [2.833, 11.056, 0.943], [4.164, 3.696, 6.05], [1.413, 5.243, 0.564], [10.129, 0.813, 11.253], [10.865, 2.908, 2.764], [6.296, 5.615, 10.143], [1.765, 2.143, 7.865], [1.96, 4.225, 5.375], [11.118, 2.249, 6.739], [10.693, 9.888, 9.644], [7.645, 6.339, 7.472], [1.307, 8.208, 0.285], [6.262, 8.806, 5.762], [5.578, 0.689, 0.282], [4.703, 0.645, 8.838], [9.925, 7.882, 0.293], [6.462, 2.4, 3.999], [3.551, 1.371, 6.232], [7.671, 3.087, 2.097], [1.859, 4.121, 9.162], [4.775, 3.67, 8.912], [5.661, 3.786, 0.553], [3.415, 8.165, 6.846], [1.467, 8.364, 5.47], [9.538, 3.814, 7.517], [5.717, 8.127, 8.69], [9.821, 10.788, 3.317], [11.106, 7.773, 7.004], [5.917, 10.852, 3.552], [9.177, 8.778, 2.341], [3.582, 6.414, 10.325], [10.437, 5.886, 8.335], [4.218, 9.046, 0.142]]}}, "structure_relaxed_by_dft": {"cubic_cell_side_angstrom": 11.411, "positions_angstrom": {"C": [[2.739, 0.405, 2.594], [3.431, 5.057, 8.911], [6.255, 3.797, 10.142], [9.325, 11.222, 9.89], [4.232, 8.168, 9.836], [4.566, 2.25, 0.85], [4.977, 5.72, 0.065], [8.3, 2.498, 8.233], [8.188, 4.709, 6.462], [7.83, 8.081, 6.523], [7.315, 8.993, 9.282], [10.31, 9.34, 7.875], [1.85, 3.659, 11.008], [6.307, 0.647, 9.962]], "H": [[3.661, 6.58, 2.122], [0.733, 7.818, 1.555], [10.436, 7.623, 3.029], [1.166, 10.737, 7.477], [0.963, 3.032, 11.183], [3.402, 9.057, 4.014], [4.255, 4.655, 2.94], [6.225, 6.914, 2.048], [8.059, 8.006, 2.694], [0.609, 3.141, 1.792], [1.972, 5.213, 1.937], [0.658, 4.984, 8.96], [3.527, 2.8, 3.383], [6.139, 6.101, 6.134], [7.187, 10.685, 2.79], [7.451, 6.549, 10.904], [8.886, 10.863, 4.534], [8.261, 2.271, 10.971], [0.075, 5.49, 5.456], [0.623, 10.848, 9.552], [1.645, 8.959, 9.29], [1.391, 7.389, 4.326], [10.748, 2.033, 10.603], [11.359, 11.372, 0.216], [9.792, 4.717, 11.097], [6.783, 0.738, 1.186], [7.471, 10.224, 0.279], [2.185, 5.381, 4.35]], "N": [[6.238, 6.433, 8.618], [5.007, 0.707, 7.164], [2.046, 6.681, 11.108], [2.286, 0.79, 11.143], [8.847, 6.562, 8.727], [5.733, 7.885, 4.456], [7.814, 11.093, 7.41], [10.382, 0.763, 7.203], [5.111, 8.558, 7.095], [5.543, 3.594, 7.363], [5.444, 1.066, 3.465], [7.027, 1.9, 5.617], [2.502, 9.403, 0.459], [4.009, 2.173, 9.452], [6.338, 10.463, 5.269], [4.576, 10.718, 0.521], [3.375, 10.854, 9.0], [11.229, 8.765, 10.844]], "Si": [[7.328, 2.342, 9.812], [9.403, 4.612, 2.748], [6.545, 0.339, 6.366], [3.162, 2.292, 11.067], [8.341, 9.409, 7.704], [7.542, 10.6, 10.244], [4.038, 1.655, 2.589], [11.197, 10.702, 6.865], [3.119, 5.571, 7.07], [0.457, 10.415, 4.685], [9.324, 7.725, 5.397], [5.151, 4.343, 4.076], [7.145, 3.158, 6.842], [0.824, 2.584, 4.764], [10.425, 5.578, 0.751], [8.977, 0.745, 8.164], [3.029, 9.142, 8.8], [8.33, 7.593, 9.993], [9.456, 1.282, 2.013], [4.849, 7.227, 1.485], [2.129, 0.611, 4.295], [1.999, 0.383, 9.499], [4.716, 8.809, 3.304], [6.317, 6.263, 4.599], [8.588, 5.623, 4.759], [2.849, 11.046, 0.973], [4.273, 3.726, 6.11], [1.413, 5.247, 0.558], [10.192, 0.813, 11.264], [10.991, 2.887, 2.839], [6.268, 5.624, 10.152], [1.767, 2.102, 7.899], [1.414, 4.813, 5.497], [11.145, 2.266, 6.758], [10.679, 9.885, 9.625], [7.597, 6.348, 7.441], [1.317, 8.205, 0.24], [6.252, 8.804, 5.799], [5.596, 0.687, 0.311], [4.732, 0.629, 8.863], [9.917, 7.878, 0.251], [6.482, 2.366, 3.995], [3.533, 1.415, 6.286], [7.75, 3.033, 2.137], [1.866, 4.077, 9.187], [4.792, 3.673, 8.918], [5.62, 3.826, 0.538], [3.398, 8.019, 6.822], [1.498, 8.397, 5.413], [9.573, 3.856, 7.507], [5.697, 8.118, 8.695], [9.82, 10.697, 3.385], [11.079, 7.814, 6.938], [5.918, 10.785, 3.589], [9.424, 8.561, 2.464], [3.597, 6.378, 10.312], [10.42, 5.973, 8.276], [4.22, 9.025, 0.132]]}}, "run_times": ["melt and quenches on learned NEPs in LAMMPS, and an anneal on PET-MAD-S 1.6, 6 runs (118 to 123 atoms): 3,126 to 3,483 s each on 4 vCPUs (Intel Xeon).", "r²SCAN+rVV10 relaxation in VASP, 5 runs (118 to 123 atoms): 382 to 740 s each on 16 vCPUs (AMD EPYC, Intel Xeon).", "r²SCAN response to a field in VASP, with no result: 55 s on 16 vCPUs (Intel Xeon).", "r²SCAN+rVV10 elastic constants in VASP, 5 runs (118 to 123 atoms): 583 to 1,111 s each on 16 vCPUs (AMD EPYC, Intel Xeon).", "HSE06 levels in VASP, 3 runs (118 atoms): 94 to 127 s each on 16 vCPUs (AMD EPYC, Intel Xeon).", "r²SCAN optical spectrum in VASP, 3 runs (118 atoms): 544 to 735 s each on 16 vCPUs (AMD EPYC, Intel Xeon).", "r²SCAN response to a field in VASP, 2 runs (118 atoms): 1,307 to 1,913 s each on 16 vCPUs (AMD EPYC).", "r²SCAN+rVV10 force constants in VASP, 2 runs (118 atoms): 460 to 540 s each on 16 vCPUs (AMD EPYC, Intel Xeon)."]}